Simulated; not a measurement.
{"formula": "BaSrMn2O6", "space_group": "P6_3/mmc", "property": "surface energy and band edges", "of": {"face": "(1 0 -1 1)", "terminations": ["BaO2 (out of BaO3), with Sr at 0.36 Å beneath it as cut", "O (out of BaO3), with Sr at 0.36 Å beneath it as cut"]}, "method": {"name": "r²SCAN+U (U = 1.7 eV on Mn) on a slab, with HSE06 for the band edges that are marked so", "program": "dft", "known_error": "Magnets with a gap are untested, and on ten faces of other crystals ionisation energies were on average 0.8 eV too low in r²SCAN and 0.4 eV off in HSE06, and up to 1.7 and 1.1 too low. No slab in those tests had a U."}, "notes": ["The slab was started in the crystal's magnetic order, and no other was tried at the face.", "The band edges are the crystal's own, and leave out the face's states in the gap, which either side may hold.", "The moments are sizes, for each element's outermost atoms, however deep those lie. Each is within a sphere whose radius is about 0.4 of its atom's shortest bond, so a change in that bond at the face changes the value by that alone.", "The cut shares one plane's atoms unevenly between the two sides, and a face that ends in a whole plane can have very different values.", "The cut breaks 15.7 Ba–O (2.78 to 2.89 Å), 15.7 Sr–O (2.79 Å) and 5.2 Mn–O (1.90 Å) bonds per nm², for the two new faces together.", "The slab's two sides differ, so its energy and stress are their means, and any pair of numbers is in the order of the terminations.", "With a U, the d or f electrons at a face may have several states, and no other was sought.", "The slab is bare and stoichiometric. A learned potential (PET-OMat) chose its cut and starting positions, from which r²SCAN+U relaxed it, with its middle held. A reconstruction may have been missed.", "The remaining notes are on the crystal's structure and ground state.", "In our tests on oxides, the gap in r²SCAN with a U missed measured ones by 0.5 eV on average, and was about as often too wide as too narrow.", "r²SCAN+U can choose the wrong magnetic order, or give one to a crystal that really has none."], "structure": {"cell": {"a": 5.566, "c": 9.108}, "sites": [["Ba", "2a", 0, 0, 0], ["Sr", "2c", "1/3", "2/3", 0.25], ["Mn", "4f", "1/3", "2/3", 0.6122], ["O", "6g", 0.5, 0, 0], ["O", "6h", 0.8146, 0.6292, 0.25]], "relaxed_in": "r²SCAN+U (U = 1.7 eV on Mn)", "starting_structure": "a calculated one from the Materials Project", "slab": {"atoms": 100, "thickness_A": 21.3, "surface_cell": {"a": 5.57, "b": 10.67, "gamma": 74.9}}}, "values": {"mean_surface_energy_J_per_m2": 1.16, "ionisation_energy_eV": [4.68, 5.42], "electron_affinity_eV": [2.4, 3.15], "ionisation_energy_hse06_eV": [5.44, 6.2], "electron_affinity_hse06_eV": [2.0, 2.76], "filled_surface_states_above_valence_top_eV": 0.22, "empty_surface_states_below_conduction_bottom_eV": 0.52, "mean_tensile_surface_stress_averaged_over_directions_N_per_m": 0.3, "outer_atoms_move_out_from_slab_middle_A": [{"Ba": -0.17, "O": -0.13}, {"O": -0.25}], "moment_within_spheres_of_topmost_atoms_μB": [{"Mn": 2.37}, {"Mn": 2.39}], "their_moment_within_spheres_in_the_crystal_μB": [{"Mn": 2.54}, {"Mn": 2.54}]}, "ground_state": {"method": "r²SCAN+U", "program": "dft", "energy_above_hull_meV_per_atom": 2, "magnetic_order": "antiferromagnetic"}, "run_times": {"this_property": ["The learned potential PET-OMat, first guess at the structure, which DFT may not use (20 atoms): 10 s on 4 vCPUs (AMD EPYC).", "The learned potential PET-OMat, screening and relaxations of candidate slabs, 4 runs: from 88 s (at most 96 atoms, 1 face) to 8.0 min (at most 200 atoms, 7 faces) on 16 vCPUs, summing to 16 min.", "r²SCAN+U relaxation in a fixed cell (60 atoms, 6 k-points, spin-polarised, cell with vacuum, 6 steps): 3.7 min on 4 vCPUs (Intel Xeon Platinum 8488C).", "r²SCAN+U relaxation in a fixed cell, 4 runs (6 k-points, spin-polarised, cell with vacuum): from 54 s (60 atoms, 6 steps) to 4.8 min (120 atoms, 8 steps) on 16 vCPUs (AMD EPYC), summing to 11 min.", "r²SCAN+U relaxation in a fixed cell (80 atoms, 6 k-points, spin-polarised, cell with vacuum, 7 steps): 9 s on one H100 GPU.", "r²SCAN+U single point, 4 runs (spin-polarised): from 44 s (20 atoms, 64 k-points) to 3.1 min (60 atoms, 12 k-points, cell with vacuum) on 4 vCPUs (Intel Xeon), summing to 6.3 min.", "r²SCAN+U single point, 8 runs (spin-polarised, cell with vacuum): from 30 s (60 atoms, 6 k-points) to 3.8 min (120 atoms, 8 k-points) on 16 vCPUs (AMD EPYC), summing to 12 min.", "r²SCAN+U single point (80 atoms, 8 k-points, spin-polarised, cell with vacuum): 6 s on one H100 GPU.", "r²SCAN+U single point with band energies, 3 runs (spin-polarised, cell with vacuum): from 7.0 min (120 atoms, 8 k-points, bands at 22 k-points) to 8.1 min (100 atoms, 12 k-points, bands at 18 k-points) on 16 vCPUs, summing to 22 min.", "r²SCAN+U single point with band energies (20 atoms, 48 k-points, bands at 1 k-point, spin-polarised): 26 s on 4 vCPUs (Intel Xeon).", "HSE06 single point with band energies (20 atoms, 48 k-points, bands at 2 k-points, spin-polarised): 71 s on 16 vCPUs (AMD EPYC).", "HSE06 single point, 3 runs (spin-polarised, cell with vacuum): from 3.7 min (80 atoms, 3 k-points) to 5.0 min (60 atoms, 6 k-points) on 16 vCPUs (AMD EPYC), summing to 13 min.", "Together these used 21 vCPU-hours and 15 s of an H100.", "These runs were for 3 cuts of its faces together."]}}